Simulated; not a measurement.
{"formula": "Ag3SF", "space_group": "C2/m", "property": "orbital make-up of the electronic states", "method": {"name": "r²SCAN, with Löwdin's projections of the states", "program": "our DFT code", "known_error": "In our tests on 61 crystals, our DFT code and VASP agreed within 0.05 eV on a centre and 1 point on a share nine times in ten, but another choice of orbitals often changes a share by 10 to 60% of itself, and typically moves a centre by 0.1 eV, or by 0.3 for an early metal's d and 0.7 for a metal's p."}, "notes": ["Our DFT code projects the states on free atoms' orbitals, made orthogonal by Löwdin's method, and our own script averages over energy, so counts and shares are approximate.", "A shell's centre is the mean energy of the middle 80% of its filled states, over all its element's atoms, and its marks are the means around their 10% and 90% points. Its count includes its share of the bonds, so a formally empty shell has one too.", "What a shell has below the lowest energy that is counted, as in the 2s bands of N, O and F, is left out, so its count can be short.", "Energies are from the valence-band top, and states are counted down to −12 eV. A shell may have gaps between its marks, so its centre is a mean and needn't be a level. Weight in a distant band can pull a mark far out, and the centre too.", "The shares of the highest filled and the lowest empty state are means over any states that are degenerate with them. Those within 0.3 eV can differ, since a flatter band nearby can outweigh that state.", "The remaining notes are on the crystal's structure and ground state.", "r²SCAN puts Cu's and Ag's filled d levels too high, so such a compound's gap is typically 0.6 to 1.1 eV too narrow, and can close."], "caution": "Some of these results are doubtful; see the notes after them.", "values": {"filled_shells": {"Ag 4d": {"electrons_per_atom": 9.8, "centre_eV": -3.61, "lower_mark_eV": -5.2, "upper_mark_eV": -2.1}, "S 3p": {"electrons_per_atom": 4.9, "centre_eV": -3.61, "lower_mark_eV": -6.1, "upper_mark_eV": -0.8}, "F 2p": {"electrons_per_atom": 5.7, "centre_eV": -4.13, "lower_mark_eV": -5.7, "upper_mark_eV": -2.1}}, "shares_within_0.3_eV_of_the_valence_band_top_percent": {"S 3p": 50, "Ag 4d": 37, "F 2p": 3, "the rest": 10}, "shares_within_0.3_eV_of_the_conduction_band_bottom_percent": {"Ag 4d": 22, "S 3p": 21, "F 2p": 2, "the rest": 55}, "shares_of_the_highest_filled_state_percent": {"S 3p": 55, "Ag 4d": 36, "F 2p": 3, "the rest": 6}, "shares_of_the_lowest_empty_state_percent": {"Ag 4d": 23, "S 3p": 13, "F 2p": 3, "the rest": 62}}, "structure": {"cell": {"a": 15.424, "b": 4.608, "c": 5.052, "beta": 106.02}, "sites": [["Ag", "4i", 0.0563, 0, 0.3018], ["Ag", "4i", 0.2459, 0, 0.6946], ["Ag", "4i", 0.4236, 0, 0.1089], ["S", "4i", 0.3875, 0, 0.5741], ["F", "4i", 0.1509, 0, 0.9446]], "relaxed_in": "r²SCAN", "starting_structure": "a calculated one from the Alexandria database"}, "ground_state": {"method": "r²SCAN", "program": "our DFT code", "energy_above_hull_meV_per_atom": 10, "magnetic_order": "none"}, "notes_on_the_results": {"notes": ["The rest of the states lies in shells that aren't named, such as most elements' outer s, or in no orbital, as between the atoms. At the conduction-band bottom it is so large that the named shells are a poor description. Most metals' empty p shells aren't projected on, so their neighbours' counts and shares take in part of that weight."]}, "run_times": {"this_property": ["Our DFT code, r²SCAN single point with density of states (10 atoms, 294 k-points, 2,028-point k-mesh for the density of states): 28 s on 16 vCPUs (AMD EPYC)."]}}